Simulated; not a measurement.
{"formula": "YMg3P3", "space_group": "P6_3/mmc", "property": "spin–orbit splittings at the band edges", "method": {"name": "r²SCAN with spin–orbit coupling", "program": "dft", "known_error": "In our tests on 11 semiconductors with no atom heavier than tellurium, r²SCAN's split-off energies were typically 5% under the measured ones (in Carrier and Wei, arXiv:cond-mat/0403409), while its gaps are usually too narrow, and its spin splittings have had only one test against measurement (Sakano et al., arXiv:1205.3005)."}, "notes": ["The bands, and so the gap, were made self-consistent with spin–orbit coupling, with no atom moved.", "The crystal has an inversion, which with time reversal keeps every level twofold, so no band's spins are split.", "Coordinates of k are in the reciprocal axes of the conventional cell.", "The remaining notes are on the crystal's structure and ground state.", "The gap in r²SCAN is typically 20 to 30% too narrow, by our tests."], "structure": {"cell": {"a": 4.167, "c": 20.64}, "sites": [["Y", "2a", 0, 0, 0], ["Mg", "2c", "1/3", "2/3", 0.25], ["Mg", "4f", "1/3", "2/3", 0.6296], ["P", "2d", "1/3", "2/3", 0.75], ["P", "4f", "1/3", "2/3", 0.0785]], "relaxed_in": "r²SCAN", "starting_structure": "a guess, made by putting other elements into another crystal's structure, and relaxing or resizing it with learned potentials"}, "values": {"r²SCAN_gap_without_the_coupling_eV": 1.14, "r²SCAN_gap_with_the_coupling_eV": 1.13, "valence_top_at": "near k = (0.06, 0, 0)", "conduction_bottom_at": "M", "valence_spin_splitting_meV": 0, "valence_spin_splitting_coefficient_α_eV_Å": 0, "conduction_spin_splitting_meV": 0, "conduction_spin_splitting_coefficient_α_eV_Å": 0}, "ground_state": {"method": "r²SCAN", "program": "dft", "energy_above_hull_meV_per_atom": 52, "magnetic_order": "none"}, "notes_on_the_results": {"notes": ["Without the coupling, neither edge is a threefold level that lies clear of the other bands, so no split-off energy is given."]}, "run_times": {"this_property": ["r²SCAN+SOC single point with band energies (14 atoms, 72 k-points, with a search for the band edges over many further k-points): 9 s on 16 vCPUs (AMD EPYC)."]}}